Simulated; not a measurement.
{"formula": "BaPd(SO4)2", "space_group": "C2/m", "property": "electronic permittivity and Born charges", "method": {"name": "HSE06 perturbation theory, with the ions held, on the structure from r²SCAN", "program": "dft", "known_error": "In our tests of HSE06 on 19 crystals without moments, the electronic permittivity was typically 2% from the measured one, and at worst 35% too low."}, "notes": ["The indices and the reflectance, at normal incidence, hold well below the gap and above the vibrations, and the polarisability is by Clausius and Mossotti's relation. A single permittivity is a mean over directions, and the single index and the reflectance follow from the mean electronic permittivity. The principal indices are listed lowest first, and the birefringence is their spread.", "Tensors have x along a and y in the plane of a and b, and a Born tensor is that of the atom at its site's listed position, with a row for each direction of the field. An element's sites are numbered in the structure's order.", "The structure's stability wasn't tested in HSE06.", "The remaining notes are on the crystal's structure and ground state.", "In our tests on compounds of Rh, Ir, Pd, Pt or Au with oxygen or a halogen, the gap in r²SCAN was typically 30 to 50% narrower than HSE06's, which may itself be too wide."], "values": {"electronic_permittivity": 2.69, "refractive_index": 1.64, "principal_refractive_indices": [1.51, 1.673, 1.727], "birefringence": 0.217, "reflectance_below_the_gap": 0.059, "electronic_polarisability_Å3_per_formula_unit": 16.2, "electronic_permittivity_tensor": [[2.31, 0, -0.11], [0, 2.98, 0], [-0.11, 0, 2.77]], "born_charges_e": [{"site": "Ba", "mean": 2.76, "tensor": [[2.93, 0, -0.06], [0, 2.55, 0], [-0.28, 0, 2.79]]}, {"site": "Pd", "mean": 1.91, "tensor": [[0.68, 0, -0.38], [0, 2.84, 0], [-0.69, 0, 2.22]]}, {"site": "S", "mean": 3.77, "tensor": [[2.89, 0, -0.3], [0, 5.0, 0], [0.96, 0, 3.44]]}, {"site": "O1", "mean": -1.33, "tensor": [[-1.94, 0, -0.1], [0, -1.03, 0], [-0.41, 0, -1.02]]}, {"site": "O2", "mean": -1.54, "tensor": [[-1.04, 0, 0.36], [0, -1.51, 0], [0.19, 0, -2.07]]}, {"site": "O3", "mean": -1.62, "tensor": [[-0.86, 0.26, 0.13], [0.51, -2.58, 0.91], [-0.13, 0.85, -1.42]]}]}, "structure": {"cell": {"a": 10.408, "b": 5.069, "c": 8.14, "beta": 118.7}, "sites": [["Ba", "2a", 0, 0, 0], ["Pd", "2c", 0, 0, 0.5], ["S", "4i", 0.406, 0, 0.232], ["O", "4i", 0.285, 0, 0.2724], ["O", "4i", 0.3637, 0, 0.0317], ["O", "8j", 0.0027, 0.2606, 0.314]], "relaxed_in": "r²SCAN", "starting_structure": "a calculated one from the Alexandria database"}, "ground_state": {"method": "r²SCAN", "program": "dft", "energy_above_hull_meV_per_atom": 25, "magnetic_order": "none"}, "run_times": {"this_property": ["HSE06 single point (12 atoms, 30 k-points): 7 s on 16 vCPUs (AMD EPYC).", "HSE06 DFPT permittivity and Born charges with their ground state (12 atoms, 30 k-points, further k-points of its own for the field's response): 2.5 min on 16 vCPUs (Intel Xeon).", "Together these used 42 vCPU-minutes."]}}